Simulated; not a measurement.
{"material": "amorphous As₃₆Se₆₄", "family": "selector and phase-change alloys", "design": {"base": "Se", "second": "As", "second_percent": 36, "third": null, "third_percent": 0, "fourth": null, "fourth_percent": 0}, "nominal_atomic_percent": {"As": 36.0, "Se": 64.0}, "method": "A learned potential (a NEP) cooled 6 melts of about 100 atoms (starting temperature 1200 K) at 0.7 K/ps, under 0.3 GPa, and another, PET-MAD, annealed them. r²SCAN+rVV10 then relaxed each glass's atoms and volume at 0 K. The melts were cooled under a load, which was chosen to bring six trial glasses near their measured densities. So fast a quench leaves more disorder than a real glass has, and the composition may really crystallise or unmix. VASP then calculated the cells in r²SCAN+rVV10 at one k-point, without spin. A cell counts as relaxed if no force is over 0.15 eV/Å. A learned potential proposes how the ions follow a strain or a field, and directions in which it slides are pinned. That can leave one cell's modulus a fifth too high. The moduli are Voigt's averages, an upper bound. Neighbours are counted within 0.4 Å of the sum of their covalent radii but not across four-membered rings, and their means are over the atoms. The mean bond length averages each kind of bond's median. The formation energy is from the elements' crystals and molecules, whose runs had their own cutoff and k-meshes, with no correction. The electrons' responses are plain r²SCAN's. The spectrum is of independent electrons on a finer mesh, with the empty bands raised by HSE06's shift. Tauc's line is fitted where α is 100,000 to 400,000 per cm. The index is at 1550 nm, from that spectrum alone. The index leaves out the defects' absorption, below the Tauc gap or under 0.25 eV in r²SCAN. A nearly gapless cell's index can be a fifth from the others'.", "check_against_measurements": {"summary": "Against measurements on chalcogenide films and glasses, this method's mean error, and its root-mean-square error in a change, were: density 3% low and 4% (32 cases, and 1 with no value); Young's modulus 14% low and 20% (32 cases); index 7% high and 11% (18 cases); dielectric constant κ 4% high and 24% (8 cases, and 2 with no value); Tauc gap 22% low and 29% (27 cases). Over amorphous materials of all sorts, they were 1% high and 2% for 50 bond lengths, and 1% high and 13% for 53 coordination numbers. Between like materials the Tauc gap did no better than predicting no change. There were too few cases to judge dielectric constant κ. No formation energy or thermal conductivity was compared.", "properties": {"density": {"bar": "met", "least_change_taken_as_resolved": "10%"}, "Young's modulus": {"bar": "missed, with an error in a change of 20%, against a bar of 13% and 44% for predicting no change", "least_change_taken_as_resolved": "22%"}, "refractive index": {"bar": "missed, with an error in a change of 11%, against a bar of 3.5% and 22% for predicting no change", "least_change_taken_as_resolved": "13%"}, "mean bond length": {"bar": "missed, with an error in a change of 2.7% among films, against a bar of 2% and 22% for predicting no change", "least_change_taken_as_resolved": "4%"}, "mean coordination number": {"bar": "missed, with an error in a change of 13% (15% among films), against a bar of 10% and 69% for predicting no change", "least_change_taken_as_resolved": "17%"}}, "failed": {"Tauc gap, between like materials": "an error in a change of 29%, against a bar of 9% and 24% for predicting no change"}}, "remarks": ["Tauc's line is fitted to the cells' mean r²SCAN spectrum of independent electrons, raised by that much, where α is 100,000 to 400,000 cm⁻¹."], "density_g_per_cm3": {"mean": 4.374, "standard_error": 0.038, "cells": 6}, "youngs_modulus_gpa": {"mean": 13.592, "standard_error": 1.031, "cells": 6}, "refractive_index": {"mean": 2.802, "standard_error": 0.028, "cells": 4}, "static_dielectric_constant": {"mean": 10.134, "standard_error": 0.533, "cells": 4}, "tauc_gap_ev": {"mean": 1.549, "standard_error": 0.033, "cells": 4}, "mean_coordination": {"mean": 2.36, "standard_error": 0.0, "cells": 6}, "mean_bond_length_angstrom": {"mean": 2.419, "standard_error": 0.001, "cells": 6}, "formation_energy_ev_per_atom": {"mean": -0.027, "standard_error": 0.001, "cells": 6}, "reuss_lower_bound_on_youngs_modulus_gpa": 11.196, "neighbours": {"As": {"As": {"number": 0.111, "median_distance_angstrom": 2.536}, "Se": {"number": 2.889, "median_distance_angstrom": 2.425}}, "Se": {"As": {"number": 1.625, "median_distance_angstrom": 2.425}, "Se": {"number": 0.375, "median_distance_angstrom": 2.352}}}, "spectrum": {"note": "Near and below the gap it includes the defect states that so fast a quench leaves.", "photon_energy_ev": [0.5, 1.0, 1.5, 2.0, 2.5, 3.0, 3.5, 4.0, 4.5], "epsilon_2": [0.0, 0.0, 0.031, 1.245, 4.554, 7.118, 8.645, 9.73, 9.671]}, "notes_on_the_results": {"remarks": ["HSE06's highest filled and lowest empty levels at Γ, which may be a defect's, lie 1.84, 1.45, 1.78, 1.72 eV apart in the cells. It puts the six levels on each side of the gap 0.53 eV further apart, on average, than r²SCAN does.", "The cells' own indices are 2.763, 2.843, 2.858, 2.743, and those cells' mean density is 4.419 g/cm³."]}, "run_times": ["melt and quench on a learned NEP in LAMMPS, and an anneal on PET-MAD-S 1.6, 6 runs (100 atoms): 827 to 885 s each on 4 vCPUs (AMD EPYC, Intel Xeon).", "r²SCAN+rVV10 relaxation in VASP, 6 runs (100 atoms): 486 to 1,568 s each on 16 vCPUs (AMD EPYC).", "r²SCAN response to a field in VASP, 4 runs (100 atoms): 965 to 2,061 s each on 16 vCPUs (AMD EPYC).", "r²SCAN+rVV10 force constants in VASP, 4 runs (100 atoms): 371 to 847 s each on 16 vCPUs (AMD EPYC, Intel Xeon).", "r²SCAN+rVV10 elastic constants in VASP, 6 runs (100 atoms): 605 to 753 s each on 16 vCPUs (AMD EPYC, Intel Xeon).", "HSE06 levels in VASP, 4 runs (100 atoms): 133 to 297 s each on 16 vCPUs (AMD EPYC).", "r²SCAN optical spectrum in VASP, 4 runs (100 atoms): 310 to 749 s each on 16 vCPUs (AMD EPYC, Intel Xeon)."]}